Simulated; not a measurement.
{"formula": "Au8Sn2Bi", "space_group": "C2/m", "property": "optical response and colour of a metal", "method": {"name": "r²SCAN", "program": "dft", "known_error": "In our tests on 21 metals, its reflectance near 633 nm missed the measured one by 4 percentage points in the median, but by 19 to 28 in copper, TiN and AuAl₂, and in an earlier test by 38 in VN."}, "notes": ["The spectrum is that of independent particles, without local fields or spin–orbit coupling. The free electrons' damping isn't calculated, but taken as 0.1 eV. The transitions between bands are smeared by 0.1 eV, and their lifetimes, which would smooth peaks and dips, are left out.", "A reflectance is a flat surface's at normal incidence, and the colour is that of its mirror reflection in daylight. They and ε are means over polarisations. The film is free-standing and has that mean ε, and the sunlight is AM1.5G. The sphere is far smaller than the wavelength, and a value for a range is a mean over photon energy.", "r²SCAN puts the filled d bands of Au too high, so any transitions from them begin too low, in a true metal by some tenths of an eV.", "The lowest plasmon is taken as the first energy at which ε₁ rises through zero with an ε₂ under 2, or under 5 if that zero is sharp. The strongest peak of energy loss can lie far higher. Over 8 eV ε₁ often grazes zero, so the plasmon can be many eV wide, and another zero could have counted. Its energy hasn't been tested against measurement."], "caution": "The crystal's structure or ground state is in some doubt; see the notes after the results.", "values": {"unscreened_plasma_energy_of_free_electrons_eV": 5.14, "least_unscreened_plasma_energy_over_polarisations_eV": 4.44, "polarisation_of_plasmon_and_onset": "in the direction in which the crystal conducts best", "lowest_plasmon_eV": 10.26, "interband_onset_eV": null, "reflectance_percent": {"450 nm": 67, "550 nm": 72, "633 nm": 75, "650 nm": 76}, "permittivity_at_633_nm": {"ε1": -20, "ε2": 20}, "interband_ε2": {"0.5 eV": 122, "0.75 eV": 78, "1 eV": 61, "1.25 eV": 43, "1.5 eV": 34, "2 eV": 19, "3 eV": 9.4, "5 eV": 5.2}, "plasmonic_quality_−ε1/ε2_at_633_nm": 1.0, "colour_CIELAB": {"L*": 88, "a*": 1, "b*": 4, "C*": 4}, "sunlight_absorbed_by_an_opaque_piece_percent": 26, "daylight_through_a_10_nm_film_percent": 22, "width_of_hyperbolic_range_eV": 0.0, "absorption_of_a_small_sphere_in_water_um2_per_um3": {"400 to 700 nm": 14, "700 to 1350 nm": 2.7}, "mean_interband_ε2_from_800_to_2500_nm": 63}, "structure": {"cell": {"a": 14.608, "b": 3.793, "c": 9.332, "beta": 117.42}, "sites": [["Au", "4i", 0.0508, 0, 0.4097], ["Au", "4i", 0.2389, 0, 0.8808], ["Au", "4i", 0.3576, 0, 0.7159], ["Au", "4i", 0.4218, 0, 0.1784], ["Sn", "4i", 0.3093, 0, 0.3711], ["Bi", "2a", 0, 0, 0]], "relaxed_in": "r²SCAN", "starting_structure": "a calculated one from the Alexandria database"}, "ground_state": {"method": "r²SCAN", "program": "dft", "energy_above_hull_meV_per_atom": 69, "magnetic_order": "none"}, "notes_on_the_results": {"notes": ["The free electrons' plasma energy is 5.14 eV (5.7 along b, 5.2 at 51° from c and 4.4 at 24° from a). The plasmon is given for light polarised in the direction in which the crystal conducts best. With the transitions between bands, the lowest plasmon lies at 10.26 eV, where that polarisation's ε₁ rises through zero and ε₂, with the free electrons' part, is 1.7.", "For light polarised in the direction in which the crystal conducts best, the ε₂ of the transitions between bands is already over 1 at 0.3 eV, the lowest energy that is looked at, so no onset is given. A clear window, in which it stays under 1 just above the plasmon, is looked for only where the plasmon lies under 5 eV.", "At 633 nm, by axis, ε is −24 + 17i along b, −24 + 21i perpendicular to the ab plane and −12 + 22i along a. Depending on the polarisation, the reflectance runs from 68 to 80%, a contrast of 12 points.", "The absorption of a small sphere of it in water has no strong, clear peak between 0.5 and 5 eV, but rises to 98 μm² per μm³ by 5 eV. The sphere's plasmon needs ε₁ near −3.5 and a small ε₂.", "The remaining notes are on the crystal's structure and ground state.", "Started from a learned potential's guess instead, DFT relaxes the crystal into another form, with space group C2/m and 21.07 Å³ per atom, which is 6 meV per atom lower, and which the energy above the hull doesn't count."]}, "run_times": {"this_property": ["r²SCAN single point with independent-particle optics (11 atoms, 288 k-points, 166 bands, k·p interpolation between the k-points): 70 s on 16 vCPUs (Intel Xeon)."]}}